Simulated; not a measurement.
{"formula": "InCr3VTe8", "space_group": "R3m", "property": "surface energy and work function", "of": {"face": "(0 1 -1 2)", "terminations": ["2 Te, with Cr2Te2 at 0.23 Å beneath it as cut", "2 Te, with CrTe2 at 0.21 Å beneath it as cut"]}, "method": {"name": "r²SCAN+rVV10 on a slab", "program": "dft", "known_error": "In our r²SCAN tests on four faces of Fe and Ni, work functions were 0.25 to 1.0 eV too low, and Fe's mean surface energy matched measurement; other magnets' are untested."}, "notes": ["The slab was started in the crystal's magnetic order, and no other was tried at the face.", "The surface stress is rough: in our test on one face of a metal, it went from 0.8 to 1.9 N/m with the mesh and the thickness.", "The moments are sizes, for each element's outermost atoms, however deep those lie. Each is within a sphere whose radius is about 0.4 of its atom's shortest bond, so a change in that bond at the face changes the value by that alone.", "The cut breaks 4.7 Cr–Te (2.79 Å) and 1.6 V–Te (2.85 Å) bonds per nm², for the two new faces together.", "The slab's two sides differ, so its energy and stress are their means, and any pair of numbers is in the order of the terminations.", "The slab is bare and stoichiometric. A learned potential (PET-OMat) chose its cut and starting positions, from which r²SCAN+rVV10 relaxed it, with its middle held. A reconstruction may have been missed, and no other thickness was tried.", "The values leave out spin–orbit coupling.", "The remaining notes are on the crystal's structure and ground state.", "r²SCAN+rVV10 can give a metal moments that are too large, or that the real one lacks, and can choose the wrong order."], "caution": "Some of these results are doubtful; see the notes after them.", "structure": {"cell": {"a": 8.056, "c": 19.456}, "sites": [["In", "3a", 0, 0, 0], ["Cr", "9b", 0.1568, 0.8432, 0.4574], ["V", "3a", 0, 0, 0.6044], ["Te", "3a", 0, 0, 0.3756], ["Te", "3a", 0, 0, 0.8585], ["Te", "9b", 0.1447, 0.8553, 0.7078], ["Te", "9b", 0.1675, 0.8325, 0.2014]], "relaxed_in": "r²SCAN+rVV10", "starting_structure": "a calculated one, made by putting other elements into a structure from the Materials Project or the Crystallography Open Database and relaxing it with the learned potential PET-OMat", "slab": {"atoms": 26, "thickness_A": 11.3, "surface_cell": {"a": 7.98, "b": 8.06, "gamma": 90.0}}}, "values": {"mean_surface_energy_J_per_m2": 0.38, "work_function_eV": [5.28, 5.26], "mean_tensile_surface_stress_averaged_over_directions_N_per_m": 1.0, "outer_atoms_move_out_from_slab_middle_A": [{"Te": 0.21}, {"Te": 0.27}], "moment_within_spheres_of_topmost_atoms_μB": [{"Cr": 3.15, "V": 2.0}, {"Cr": 3.17, "V": 1.7}], "their_moment_within_spheres_in_the_crystal_μB": [{"Cr": 3.11, "V": 1.98}, {"Cr": 3.11, "V": 1.98}]}, "ground_state": {"method": "r²SCAN+rVV10", "program": "dft", "energy_above_hull_meV_per_atom": 33, "magnetic_order": "ferromagnetic"}, "notes_on_the_results": {"notes": ["Those differ slightly, which adds to the error of any difference between the runs, and can by itself fail a check.", "The atoms of so soft a crystal can stay where the learned potential left them, with forces under the limit, so the outer atoms' moves are unsure.", "The remaining notes are on the crystal's structure and ground state.", "The V ions lie on a symmetry axis and, by a rough count from the net moment, may have their d level partly filled, and no run started from a Jahn–Teller distortion that alternates from ion to ion. So r²SCAN+rVV10 could have missed a gap that needs such a distortion, or an order of the orbitals or charges."]}, "run_times": {"this_property": ["The learned potential PET-OMat, first guess at the structure, which DFT may not use (13 atoms): 12 s on 4 vCPUs (AMD EPYC).", "The learned potential PET-OMat, screening and relaxations of candidate slabs, 3 runs (at most 96 atoms): from 74 s (1 face) to 2.5 min (13 faces) on 16 vCPUs, summing to 5.4 min.", "r²SCAN+rVV10 relaxation in a fixed cell, 4 runs (spin-polarised, cell with vacuum): from 86 s (26 atoms, 25 k-points, 8 steps) to 11 min (52 atoms, 15 k-points, 15 steps) on 16 vCPUs, summing to 17 min.", "r²SCAN+rVV10 single point, 7 runs (spin-polarised): from 48 s (13 atoms, 490 k-points) to 14 min (52 atoms, 28 k-points, cell with vacuum) on 16 vCPUs, summing to 27 min.", "r²SCAN+rVV10 single point (26 atoms, 49 k-points, spin-polarised, cell with vacuum): 3.1 min on 16 vCPUs (AMD EPYC).", "Together these used 14 vCPU-hours.", "These runs were for 4 cuts of its faces together."]}}